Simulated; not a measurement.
{"formula": "BaNiZrS3", "space_group": "Cmcm", "property": "orbital make-up of the electronic states", "method": {"name": "r²SCAN, with Löwdin's projections of the states", "program": "our DFT code", "known_error": "In our tests on 61 crystals, our DFT code and VASP agreed within 0.05 eV on a centre and 1 point on a share nine times in ten, but another choice of orbitals often changes a share by 10 to 60% of itself, and typically moves a centre by 0.1 eV, or by 0.3 for an early metal's d and 0.7 for a metal's p."}, "notes": ["Our DFT code projects the states on free atoms' orbitals, made orthogonal by Löwdin's method, and our own script averages over energy, so counts and shares are approximate.", "A shell's centre is the mean energy of the middle 80% of its filled states, over all its element's atoms, and its marks are the means around their 10% and 90% points. Its count includes its share of the bonds, so a formally empty shell has one too.", "Energies are from the Fermi level, and states are counted down to −12 eV, or −17 for Ba 5p, Zr 4d and S 3p. A shell may have gaps between its marks, so its centre is a mean and needn't be a level. Weight in a distant band can pull a mark far out, and the centre too.", "Densities of states are of both spins, and are converged to about 5%, except beside narrow peaks and in dips. Those at the Fermi level are averaged over about 0.1 eV, so beside a steep edge they take in its tail.", "The rest of the states lies in shells that aren't named, such as most elements' outer s, or in no orbital, as between the atoms. Most metals' empty p shells aren't projected on, so their neighbours' counts and shares take in part of that weight.", "The empty d shell of Ba is projected on for the shares, and not for the counts.", "The d shell of Ba is wide enough to take in part of the neighbours' states, so its weight at the Fermi level can be too high.", "These states are calculated without spin–orbit coupling, which would split Ba 5p."], "caution": "The crystal's structure or ground state is in some doubt; see the notes after the results.", "values": {"filled_shells": {"Ba 5p": {"electrons_per_atom": 6.0, "centre_eV": -13.88, "lower_mark_eV": -15.1, "upper_mark_eV": -12.9}, "Ni 3d": {"electrons_per_atom": 8.9, "centre_eV": -1.63, "lower_mark_eV": -4.3, "upper_mark_eV": -0.6}, "Zr 4d": {"electrons_per_atom": 2.9, "centre_eV": null, "lower_mark_eV": null, "upper_mark_eV": -1.1}, "S 3p": {"electrons_per_atom": 4.9, "centre_eV": -4.58, "lower_mark_eV": -6.1, "upper_mark_eV": -2.4}}, "states_at_the_fermi_level_per_eV_per_atom": 0.13, "mean_states_per_eV_per_atom_in_ranges_from_the_fermi_level": {"−1.5 to 0 eV": 0.76, "−0.3 to 0 eV": 0.12, "0 to 0.3 eV": 0.22, "0 to 1.5 eV": 0.43}, "shares_at_the_fermi_level_percent": {"Ni 3d": 41, "Zr 4d": 29, "S 3p": 19, "Ba 5d": 7, "the rest": 5}, "states_at_the_fermi_level_per_eV_per_atom_of_its_element": {"Ba 5d": 0.052, "Ni 3d": 0.31, "Zr 4d": 0.22, "S 3p": 0.047}}, "structure": {"cell": {"a": 3.79, "b": 13.561, "c": 9.655}, "sites": [["Ba", "4c", 0, 0.2592, 0.25], ["Ni", "4c", 0, 0.5313, 0.25], ["Zr", "4a", 0, 0, 0], ["S", "4c", 0, 0.938, 0.25], ["S", "8f", 0, 0.3723, 0.5588]], "relaxed_in": "r²SCAN", "starting_structure": "a calculated one from the Alexandria database"}, "ground_state": {"method": "r²SCAN", "program": "our DFT code", "energy_above_hull_meV_per_atom": 17, "magnetic_order": "none"}, "notes_on_the_results": {"notes": ["Part of Zr 4d lies far down, among the s bands, which pull its lower mark down to −10.6 eV, and can pull its centre too, which comes out at −4.24 eV, so neither is given as a value.", "Within 1.5 eV of the Fermi level the density of states, per eV and atom and averaged over about 0.1 eV, is highest (1.59) at −1.45 eV. It stays above half of that from −1.73 to −1.27 eV, which reaches beyond those 1.5 eV. Within 1.5 eV of the Fermi level it is lowest (0.10) at −0.05 eV.", "The remaining notes are on the crystal's structure and ground state.", "The ground state's bands, in r²SCAN, touch or overlap only slightly, and that functional can close a real gap."]}, "run_times": {"this_property": ["Our DFT code, r²SCAN single point with density of states, 2 runs (12 atoms, 400 k-points, 2,268-point k-mesh for the density of states): 48 to 49 s each on 16 vCPUs (AMD EPYC).", "Of these, the runs added for the analysis of the shells (methods run: r²SCAN) used 13 vCPU-minutes.", "Of these, the runs added for the analysis of the Fermi level (methods run: r²SCAN) used 13 vCPU-minutes.", "A calculation may also rest on runs that weren't added for it."]}}